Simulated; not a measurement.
{"formula": "W7MoSe16", "space_group": "P-6m2", "property": "large polarons", "method": {"name": "r²SCAN+rVV10, by Fröhlich's model and Feynman's solution of it, from the band masses, the Born charges and the vibrations at Γ, with the response to a field in r²SCAN", "program": "dft", "known_error": "In our tests on six simple semiconductors and halides, the electrons' coupling lay within 20% of the value that follows from measurements in five (listed by Devreese, arXiv:cond-mat/0004497) and was half of it in CuCl (whose measured phonon we took from memory), and holes, edges of d or f bands and compounds of Pb, Bi or Po weren't tested."}, "notes": ["Spin–orbit coupling is left out. Where the edge is made of the p, d or f levels of W or Se, it can change a mass severalfold, and the other values change with the mass.", "Masses are in electron masses, at the polar phonons' energy from each band edge, and α is the Fröhlich coupling. The model leaves out short-range forces, which can trap a carrier whatever its α."], "caution": "Some of these results are doubtful; see the notes after them.", "structure": {"cell": {"a": 6.602, "c": 13.143}, "sites": [["W", "1a", 0, 0, 0], ["W", "3j", 0.5, 0.5, 0], ["W", "3k", 0.8327, 0.1673, 0.5], ["Mo", "1d", "1/3", "2/3", 0.5], ["Se", "2g", 0, 0, 0.3737], ["Se", "2h", "1/3", "2/3", 0.1267], ["Se", "6n", 0.5001, 0.4999, 0.3734], ["Se", "6n", 0.8333, 0.1667, 0.1267]], "relaxed_in": "r²SCAN+rVV10", "starting_structure": "an ordered model of a disordered alloy, made by putting other elements into a structure from the Materials Project or the Crystallography Open Database and relaxing it with the learned potential PET-OMat"}, "values": {"electron_frohlich_coupling": 0.018, "electron_polaron_binding_meV": 0.6, "electron_polaron_mass_m_e": 0.69, "hole_frohlich_coupling": 0.02, "hole_polaron_binding_meV": 0.67, "hole_polaron_mass_m_e": 0.85, "mean_longitudinal_polar_phonon_meV": 33}, "ground_state": {"method": "r²SCAN+rVV10", "program": "dft", "energy_above_hull_meV_per_atom": 0, "magnetic_order": "none"}, "notes_on_the_results": {"notes": ["ε∞ is 11.86 and ε₀ is 12.0, and 1/ε∞ − 1/ε₀, as a mean over directions, is 0.00108. The longitudinal polar modes that screen most lie between 30 and 38 meV.", "Electrons: the conductivity mass is 0.68, and α uses ⟨√m⟩² = 0.70. Summed over the polar modes, α is 0.02, and with a mean phonon of 33 meV the length √(ħ/2mω) is 12.9 Å. The polaron is bound by 0.60 meV, and its mass is 0.69.", "Holes: the conductivity mass is 0.85, and α uses ⟨√m⟩² = 0.85. Summed over the polar modes, α is 0.02, and with a mean phonon of 33 meV the length √(ħ/2mω) is 11.7 Å. The polaron is bound by 0.67 meV, and its mass is 0.85.", "With so narrow a calculated gap, ε∞ and a light band's mass can be far off, and the polarons' values with them.", "The remaining notes are on the crystal's structure and ground state.", "At its size, the gap in r²SCAN+rVV10 is typically 20 to 40% too narrow, by our tests, and can be under half the real one."]}, "run_times": {"this_property": ["r²SCAN+rVV10 finite-difference Γ-point phonons with their ground state (24 atoms, 75 k-points): 9.5 min on 16 vCPUs (AMD EPYC).", "r²SCAN DFPT permittivity and Born charges with their ground state (24 atoms, 75 k-points, 75-point k-mesh for the density and further k-points of its own for the field's response): 4.0 min on 4 vCPUs (AMD EPYC 9R45).", "r²SCAN+rVV10 single point with band energies, 2 runs (24 atoms, 32 k-points): 41 s (bands at 42 k-points) and 79 s (bands at 197 k-points) on 16 vCPUs (AMD EPYC).", "r²SCAN+rVV10 single point with band energies (24 atoms, 32 k-points, bands at 1 k-point): 25 s on 4 vCPUs (AMD EPYC).", "Together these used 3.4 vCPU-hours."]}}